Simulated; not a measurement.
{"formula": "In5S5Br", "space_group": "Pmn2_1", "property": "infrared spectrum", "method": {"name": "r²SCAN, from the harmonic vibrations at Γ and the Born charges", "program": "dft", "known_error": "In our tests of r²SCAN on 200 measured infrared and Raman lines of 41 crystals, half of the frequencies were within 1.6% and nine in ten within 7%, soft ones worst, but no intensity was compared with a measurement."}, "notes": ["By symmetry, the optical modes are 11A2, seen in Raman spectra alone; and 21A1 + 10B1 + 21B2, seen in both Raman and infrared spectra.", "Only a few kinds of bond are examined in naming a mode's motion, so it may also stretch others.", "The lines are at their harmonic, transverse frequencies. Stability away from Γ wasn't calculated. Intensities are areas, averaged over directions and for a mole of the formula as it's written. A relative one has the largest as 100, and is null where symmetry forbids the line. Brackets give the direction of the field that is absorbed. Only the main shares of the kinetic energy are given.", "The remaining notes are on the crystal's structure and ground state.", "The gap in r²SCAN is typically 20 to 30% too narrow, by our tests."], "caution": "Some of these results are doubtful; see the notes after them.", "structure": {"cell": {"a": 3.954, "b": 9.14, "c": 15.134}, "sites": [["In", "2a", 0, 0.0232, 0], ["In", "2a", 0, 0.3165, 0.0474], ["In", "2a", 0, 0.3822, 0.646], ["In", "2a", 0, 0.6324, 0.8492], ["In", "2a", 0, 0.8969, 0.271], ["S", "2a", 0, 0.0638, 0.4078], ["S", "2a", 0, 0.27, 0.807], ["S", "2a", 0, 0.4434, 0.1973], ["S", "2a", 0, 0.5267, 0.4968], ["S", "2a", 0, 0.8037, 0.1067], ["Br", "2a", 0, 0.8998, 0.7054]], "relaxed_in": "r²SCAN", "starting_structure": "a measured one from the Crystallography Open Database"}, "values": {"infrared_active_lines": 52, "strongest_line_cm-1": 219, "its_intensity_km_per_mol": 904, "total_intensity_km_per_mol": 4415, "highest_polar_longitudinal_frequency_cm-1": 332, "lines": [{"frequency_cm-1": 19, "symmetry": "A2", "relative_intensity": null, "raman_active": true, "kinetic_energy": "In 100%"}, {"frequency_cm-1": 22, "symmetry": "B1 (∥ a)", "relative_intensity": 5, "raman_active": true, "kinetic_energy": "In 95%"}, {"frequency_cm-1": 32, "symmetry": "A1 (∥ c)", "relative_intensity": 0, "raman_active": true, "kinetic_energy": "In 91%"}, {"frequency_cm-1": 34, "symmetry": "A1 (∥ c)", "relative_intensity": 0, "raman_active": true, "kinetic_energy": "In 75%, S 18%"}, {"frequency_cm-1": 38, "symmetry": "B2 (∥ b)", "relative_intensity": 5, "raman_active": true, "kinetic_energy": "In 87%"}, {"frequency_cm-1": 41, "symmetry": "A2", "relative_intensity": null, "raman_active": true, "kinetic_energy": "In 72%, S 19%"}, {"frequency_cm-1": 45, "symmetry": "A1 (∥ c)", "relative_intensity": 1, "raman_active": true, "kinetic_energy": "In 83%"}, {"frequency_cm-1": 48, "symmetry": "B2 (∥ b)", "relative_intensity": 0, "raman_active": true, "kinetic_energy": "In 92%"}, {"frequency_cm-1": 52, "symmetry": "A2", "relative_intensity": null, "raman_active": true, "kinetic_energy": "In 84%, S 15%"}, {"frequency_cm-1": 58, "symmetry": "B1 (∥ a)", "relative_intensity": 0, "raman_active": true, "kinetic_energy": "In 85%"}, {"frequency_cm-1": 58, "symmetry": "A1 (∥ c)", "relative_intensity": 4, "raman_active": true, "kinetic_energy": "In 89%"}, {"frequency_cm-1": 59, "symmetry": "B2 (∥ b)", "relative_intensity": 2, "raman_active": true, "kinetic_energy": "In 88%"}, {"frequency_cm-1": 64, "symmetry": "B1 (∥ a)", "relative_intensity": 1, "raman_active": true, "kinetic_energy": "In 86%"}, {"frequency_cm-1": 65, "symmetry": "B2 (∥ b)", "relative_intensity": 0, "raman_active": true, "kinetic_energy": "In 48%, Br 42%"}, {"frequency_cm-1": 65, "symmetry": "A2", "relative_intensity": null, "raman_active": true, "kinetic_energy": "In 86%"}, {"frequency_cm-1": 66, "symmetry": "A1 (∥ c)", "relative_intensity": 2, "raman_active": true, "kinetic_energy": "In 71%, S 19%"}, {"frequency_cm-1": 71, "symmetry": "B2 (∥ b)", "relative_intensity": 2, "raman_active": true, "kinetic_energy": "In 67%, Br 19%"}, {"frequency_cm-1": 74, "symmetry": "B2 (∥ b)", "relative_intensity": 0, "raman_active": true, "kinetic_energy": "In 85%"}, {"frequency_cm-1": 81, "symmetry": "A2", "relative_intensity": null, "raman_active": true, "kinetic_energy": "In 59%, Br 32%"}, {"frequency_cm-1": 81, "symmetry": "B1 (∥ a)", "relative_intensity": 4, "raman_active": true, "kinetic_energy": "In 65%, Br 26%"}, {"frequency_cm-1": 83, "symmetry": "A2", "relative_intensity": null, "raman_active": true, "kinetic_energy": "Br 56%, In 40%"}, {"frequency_cm-1": 83, "symmetry": "A1 (∥ c)", "relative_intensity": 0, "raman_active": true, "kinetic_energy": "Br 50%, In 39%"}, {"frequency_cm-1": 84, "symmetry": "B1 (∥ a)", "relative_intensity": 7, "raman_active": true, "kinetic_energy": "Br 60%, In 37%"}, {"frequency_cm-1": 89, "symmetry": "A1 (∥ c)", "relative_intensity": 13, "raman_active": true, "kinetic_energy": "In 52%, Br 39%"}, {"frequency_cm-1": 97, "symmetry": "B2 (∥ b)", "relative_intensity": 14, "raman_active": true, "kinetic_energy": "In 62%, Br 28%"}, {"frequency_cm-1": 102, "symmetry": "B2 (∥ b)", "relative_intensity": 0, "raman_active": true, "kinetic_energy": "In 58%, Br 30%"}, {"frequency_cm-1": 102, "symmetry": "A1 (∥ c)", "relative_intensity": 1, "raman_active": true, "kinetic_energy": "In 71%, S 19%"}, {"frequency_cm-1": 125, "symmetry": "B2 (∥ b)", "relative_intensity": 6, "raman_active": true, "kinetic_energy": "Br 55%, In 32%"}, {"frequency_cm-1": 128, "symmetry": "A1 (∥ c)", "relative_intensity": 0, "raman_active": true, "kinetic_energy": "Br 50%, In 42%"}, {"frequency_cm-1": 142, "symmetry": "B2 (∥ b)", "relative_intensity": 0, "raman_active": true, "kinetic_energy": "In 81%, S 19%"}, {"frequency_cm-1": 149, "symmetry": "A1 (∥ c)", "relative_intensity": 0, "raman_active": true, "kinetic_energy": "In 83%, S 15%"}, {"frequency_cm-1": 165, "symmetry": "B2 (∥ b)", "relative_intensity": 0, "raman_active": true, "kinetic_energy": "In 71%, S 29%"}, {"frequency_cm-1": 165, "symmetry": "A1 (∥ c)", "relative_intensity": 0, "raman_active": true, "kinetic_energy": "In 72%, S 27%"}, {"frequency_cm-1": 180, "symmetry": "B1 (∥ a)", "relative_intensity": 27, "raman_active": true, "kinetic_energy": "S 95%", "motion": "stretches In–S"}, {"frequency_cm-1": 183, "symmetry": "A2", "relative_intensity": null, "raman_active": true, "kinetic_energy": "S 97%", "motion": "stretches In–S"}, {"frequency_cm-1": 195, "symmetry": "A1 (∥ c)", "relative_intensity": 7, "raman_active": true, "kinetic_energy": "S 90%", "motion": "stretches In–S"}, {"frequency_cm-1": 198, "symmetry": "B2 (∥ b)", "relative_intensity": 3, "raman_active": true, "kinetic_energy": "S 87%", "motion": "stretches In–S"}, {"frequency_cm-1": 204, "symmetry": "B1 (∥ a)", "relative_intensity": 88, "raman_active": true, "kinetic_energy": "S 80%, In 19%", "motion": "stretches In–S"}, {"frequency_cm-1": 206, "symmetry": "A2", "relative_intensity": null, "raman_active": true, "kinetic_energy": "S 81%, In 18%", "motion": "stretches In–S"}, {"frequency_cm-1": 209, "symmetry": "A1 (∥ c)", "relative_intensity": 24, "raman_active": true, "kinetic_energy": "S 73%, In 25%", "motion": "stretches In–S"}, {"frequency_cm-1": 213, "symmetry": "B2 (∥ b)", "relative_intensity": 2, "raman_active": true, "kinetic_energy": "S 82%, In 15%", "motion": "stretches In–S"}, {"frequency_cm-1": 219, "symmetry": "B2 (∥ b)", "relative_intensity": 100, "raman_active": true, "kinetic_energy": "S 75%, In 22%", "motion": "stretches In–S"}, {"frequency_cm-1": 221, "symmetry": "A1 (∥ c)", "relative_intensity": 49, "raman_active": true, "kinetic_energy": "S 72%, In 27%", "motion": "stretches In–S"}, {"frequency_cm-1": 230, "symmetry": "A1 (∥ c)", "relative_intensity": 5, "raman_active": true, "kinetic_energy": "S 78%, In 22%", "motion": "stretches In–S"}, {"frequency_cm-1": 237, "symmetry": "B2 (∥ b)", "relative_intensity": 0, "raman_active": true, "kinetic_energy": "S 81%, In 18%", "motion": "stretches In–S"}, {"frequency_cm-1": 244, "symmetry": "A1 (∥ c)", "relative_intensity": 0, "raman_active": true, "kinetic_energy": "S 85%", "motion": "stretches In–S"}, {"frequency_cm-1": 248, "symmetry": "A2", "relative_intensity": null, "raman_active": true, "kinetic_energy": "S 85%", "motion": "stretches In–S"}, {"frequency_cm-1": 250, "symmetry": "B1 (∥ a)", "relative_intensity": 5, "raman_active": true, "kinetic_energy": "S 87%", "motion": "stretches In–S"}, {"frequency_cm-1": 250, "symmetry": "B2 (∥ b)", "relative_intensity": 4, "raman_active": true, "kinetic_energy": "S 85%", "motion": "stretches In–S"}, {"frequency_cm-1": 253, "symmetry": "A2", "relative_intensity": null, "raman_active": true, "kinetic_energy": "S 88%", "motion": "stretches In–S"}, {"frequency_cm-1": 254, "symmetry": "B1 (∥ a)", "relative_intensity": 40, "raman_active": true, "kinetic_energy": "S 88%", "motion": "stretches In–S"}, {"frequency_cm-1": 255, "symmetry": "A1 (∥ c)", "relative_intensity": 19, "raman_active": true, "kinetic_energy": "S 81%, In 19%", "motion": "stretches In–S"}, {"frequency_cm-1": 261, "symmetry": "B1 (∥ a)", "relative_intensity": 9, "raman_active": true, "kinetic_energy": "S 87%", "motion": "stretches In–S"}, {"frequency_cm-1": 261, "symmetry": "A2", "relative_intensity": null, "raman_active": true, "kinetic_energy": "S 87%", "motion": "stretches In–S"}, {"frequency_cm-1": 268, "symmetry": "A1 (∥ c)", "relative_intensity": 0, "raman_active": true, "kinetic_energy": "S 84%, In 16%", "motion": "stretches In–S"}, {"frequency_cm-1": 272, "symmetry": "B2 (∥ b)", "relative_intensity": 6, "raman_active": true, "kinetic_energy": "S 82%, In 17%", "motion": "stretches In–S"}, {"frequency_cm-1": 274, "symmetry": "B2 (∥ b)", "relative_intensity": 0, "raman_active": true, "kinetic_energy": "S 78%, In 22%", "motion": "stretches In–S"}, {"frequency_cm-1": 280, "symmetry": "A1 (∥ c)", "relative_intensity": 17, "raman_active": true, "kinetic_energy": "S 90%", "motion": "stretches In–S"}, {"frequency_cm-1": 291, "symmetry": "B2 (∥ b)", "relative_intensity": 0, "raman_active": true, "kinetic_energy": "S 83%, In 17%", "motion": "stretches In–S"}, {"frequency_cm-1": 293, "symmetry": "A1 (∥ c)", "relative_intensity": 0, "raman_active": true, "kinetic_energy": "S 87%", "motion": "stretches In–S"}, {"frequency_cm-1": 297, "symmetry": "B2 (∥ b)", "relative_intensity": 1, "raman_active": true, "kinetic_energy": "S 88%", "motion": "stretches In–S"}, {"frequency_cm-1": 322, "symmetry": "A1 (∥ c)", "relative_intensity": 3, "raman_active": true, "kinetic_energy": "S 93%", "motion": "stretches In–S"}, {"frequency_cm-1": 328, "symmetry": "B2 (∥ b)", "relative_intensity": 7, "raman_active": true, "kinetic_energy": "S 89%", "motion": "stretches In–S"}]}, "ground_state": {"method": "r²SCAN", "program": "dft", "energy_above_hull_meV_per_atom": 6, "magnetic_order": "none"}, "notes_on_the_results": {"notes": ["The second strongest line, at 204 cm⁻¹, is 88% as strong as the strongest, so a small error could make them change places.", "The Born charges, as means over directions and each element's atoms, are 2.95 for In, −2.57 for S and −1.90 for Br. A line's dipole needn't follow from the mean Born charges, since their principal values run from 2.02 to 4.13 for In and from −3.37 to −1.93 for S.", "The lowest vibration at Γ, at 19 cm⁻¹, is too near zero to tell whether the crystal would distort."]}, "run_times": {"this_property": ["r²SCAN DFPT Γ-point phonons, permittivity and Born charges with their ground state (22 atoms, 42 k-points, further k-points of its own for the field's response): 4.8 min on 16 vCPUs (Intel Xeon).", "r²SCAN DFPT Γ-point phonons with their ground state (22 atoms, 180 k-points): 9.9 min on 16 vCPUs (Intel Xeon).", "Together these used 3.9 vCPU-hours."]}}